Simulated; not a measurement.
{"formula": "CaLaSn", "space_group": "P4/nmm", "property": "orbital make-up of the electronic states", "method": {"name": "r²SCAN, with Löwdin's projections of the states", "program": "our DFT code", "known_error": "In our tests on 61 crystals, our DFT code and VASP agreed within 0.05 eV on a centre and 1 point on a share nine times in ten, but another choice of orbitals often changes a share by 10 to 60% of itself, and typically moves a centre by 0.1 eV, or by 0.3 for an early metal's d and 0.7 for a metal's p."}, "notes": ["Our DFT code projects the states on free atoms' orbitals, made orthogonal by Löwdin's method, and our own script averages over energy, so counts and shares are approximate.", "A shell's centre is the mean energy of the middle 80% of its filled states, over all its element's atoms, and its marks are the means around their 10% and 90% points. Its count includes its share of the bonds, so a formally empty shell has one too.", "Energies are from the Fermi level, and states are counted down to −12 eV, or −17 for La 5d, Sn 5s and Sn 5p. A shell may have gaps between its marks, so its centre is a mean and needn't be a level. Weight in a distant band can pull a mark far out, and the centre too.", "Densities of states are of both spins, and are converged to about 5%, except beside narrow peaks and in dips. Those at the Fermi level are averaged over about 0.1 eV, so beside a steep edge they take in its tail.", "The rest of the states lies in shells that aren't named, such as most elements' outer s, or in no orbital, as between the atoms. Most metals' empty p shells aren't projected on, so their neighbours' counts and shares take in part of that weight.", "The empty d shell of Ca is projected on for the shares, and not for the counts.", "The d shells of Ca and La are wide enough to take in part of the neighbours' states, so their weight in the filled states and at the Fermi level can be too high.", "The f shell of La is empty in the free atom, so its count is mixed in from other states, and its weight in the filled states and at the Fermi level depends much on the projection.", "These states are calculated without spin–orbit coupling, which would split Sn 5p.", "The remaining notes are on the crystal's structure and ground state.", "r²SCAN can give a metal moments that are too large, or that the real one lacks, and can choose the wrong order."], "structure": {"origin_choice": 2, "cell": {"a": 4.768, "c": 8.785}, "sites": [["Ca", "2a", 0.75, 0.25, 0], ["La", "2c", 0.25, 0.25, 0.361], ["Sn", "2c", 0.25, 0.25, 0.7401]], "relaxed_in": "r²SCAN", "starting_structure": "a calculated one from the Alexandria database"}, "values": {"filled_shells": {"La 5d": {"electrons_per_atom": 2.1, "centre_eV": -1.18, "lower_mark_eV": -4.6, "upper_mark_eV": -0.2}, "La 4f": {"electrons_per_atom": 0.1, "centre_eV": -0.95, "lower_mark_eV": -3.0, "upper_mark_eV": -0.2}, "Sn 5s": {"electrons_per_atom": 1.5, "centre_eV": -6.81, "lower_mark_eV": -7.2, "upper_mark_eV": -5.8}, "Sn 5p": {"electrons_per_atom": 3.6, "centre_eV": -1.4, "lower_mark_eV": -2.5, "upper_mark_eV": -0.7}}, "states_at_the_fermi_level_per_eV_per_atom": 0.4, "mean_states_per_eV_per_atom_in_ranges_from_the_fermi_level": {"−1.5 to 0 eV": 0.97, "−0.3 to 0 eV": 0.83, "0 to 0.3 eV": 0.28, "0 to 1.5 eV": 0.77}, "shares_at_the_fermi_level_percent": {"La 5d": 50, "Sn 5p": 19, "Ca 3d": 18, "La 4f": 5, "the rest": 8}, "states_at_the_fermi_level_per_eV_per_atom_of_its_element": {"Ca 3d": 0.22, "La 5d": 0.59, "La 4f": 0.055, "Sn 5s": 0.004, "Sn 5p": 0.22}}, "ground_state": {"method": "r²SCAN", "program": "our DFT code", "energy_above_hull_meV_per_atom": 20, "magnetic_order": "ferromagnetic"}, "notes_on_the_results": {"notes": ["Within 1.5 eV of the Fermi level the density of states, per eV and atom and averaged over about 0.1 eV, is highest (1.84) at −1.00 eV. It stays above half of that from −1.58 to −0.78 eV, which reaches beyond those 1.5 eV. Within 1.5 eV of the Fermi level it is lowest (0.25) at +0.30 eV.", "The remaining notes are on the crystal's structure and ground state.", "The crystal lies 20 meV per atom above another structure of this formula, one built by analogy with a form of PrMgSn, in space group I4/mmm."]}, "run_times": {"this_property": ["Our DFT code, r²SCAN single point with density of states, 2 runs (6 atoms, 256 k-points, 1,568-point k-mesh for the density of states, spin-polarised): 48 to 62 s each on 16 vCPUs (Intel Xeon).", "Of these, the runs added for the analysis of the shells (methods run: r²SCAN) used 17 vCPU-minutes.", "Of these, the runs added for the analysis of the Fermi level (methods run: r²SCAN) used 13 vCPU-minutes.", "A calculation may also rest on runs that weren't added for it."]}}